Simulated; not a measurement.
{"formula": "Ba2CuGe2O7", "space_group": "P-42_1m", "property": "band gap and magnetic moments under pressure", "method": {"name": "r²SCAN, from cells of slightly less and more volume with the shape and atoms relaxed, at 0 K", "program": "dft", "known_error": "In our tests of r²SCAN on nine mostly stiff crystals without moments, the gap's dE/d ln V was on average 1.0 eV from the measured one and its dE/dP 7 meV per GPa, though a soft crystal's error per GPa can be many times that, and those tests say nothing of a magnet's slopes."}, "notes": ["The remaining notes are on the crystal's structure and ground state.", "r²SCAN can choose the wrong magnetic order, or give one to a crystal that really has none."], "caution": "Some of these results are doubtful; see the notes after them.", "structure": {"cell": {"a": 8.513, "c": 5.418}, "sites": [["Ba", "4e", 0.1664, 0.6664, 0.4922], ["Cu", "2a", 0, 0, 0], ["Ge", "4e", 0.3615, 0.8615, 0.0226], ["O", "2c", 0, 0.5, 0.8497], ["O", "4e", 0.3667, 0.8667, 0.7045], ["O", "8f", 0.0816, 0.1856, 0.8355]], "relaxed_in": "r²SCAN", "starting_structure": "a calculated one from the Materials Project"}, "values": {"gap_slope_with_pressure_meV_per_GPa": -7.6, "gap_slope_with_log_volume_eV": 0.62, "least_direct_gap_slope_with_log_volume_eV": 0.6, "log_moment_slope_with_log_volume": 0.02, "hydrostatic_bulk_modulus_GPa": 81.5}, "ground_state": {"method": "r²SCAN", "program": "dft", "energy_above_hull_meV_per_atom": 29, "band_gap_eV": 1.43, "magnetic_order": "antiferromagnetic"}, "notes_on_the_results": {"notes": ["With 2% less and more volume (steps of 0.02 in ln V), and the shape and atoms relaxed, in the same magnetic order, the pressure changes by +1.70 and −1.56 GPa, which is a bulk modulus of 81.5 GPa. Each 1% of volume changes a by 0.26% and c by 0.49%.", "The r²SCAN gap changes by −13 meV when squeezed and by +12 meV when stretched, so dE/d ln V is 0.62 eV and dE/dP is −7.6 meV per GPa.", "The gap stays direct, so the least direct gap has nearly the same slope.", "The integral of the spin density's size, which is 0.09 μB per atom, changes by −0.04% when squeezed and by +0.04% when stretched, so d ln m/d ln V is 0.02.", "A slope of under 1 eV in the volume is within the method's error, so even its sign is unsure.", "The remaining notes are on the crystal's structure and ground state.", "In rougher runs, whose k-points may differ, another magnetic order has nearly the lowest one's energy, and a gap in r²SCAN that is about 0.3 eV narrower.", "Without a U, the gap in r²SCAN of a compound with moments on an open d shell can be several times too narrow."]}, "run_times": {"this_property": ["r²SCAN relaxation in a fixed cell, 5 runs (24 atoms, 90 k-points, spin-polarised): from 46 s to 92 s (both of those: 3 steps) on 16 vCPUs, summing to 5.5 min.", "r²SCAN single point with band energies, 3 runs (24 atoms, 90 k-points, bands at 36 k-points, spin-polarised): 47 to 51 s each on 16 vCPUs (AMD EPYC), summing to 2.4 min.", "Together these used 2.1 vCPU-hours."]}}